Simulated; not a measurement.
{"formula": "SrWF6", "space_group": "R-3", "property": "effective masses", "method": {"name": "r²SCAN+U without spin–orbit coupling or phonons, as the bare bands' conductivity masses, averaged over each edge's carriers at 300 K", "program": "The DFT code and BoltzTraP2 26.3.1"}, "notes": ["A carrier's mass is the harmonic mean over directions.", "The distance to the next band is the least at one k-point, among the states within 0.1 eV of the edge.", "A density-of-states mass is that of one band with both spins which would hold as many carriers.", "Spin–orbit coupling on its heavy atoms can change the masses markedly.", "The moments are held in their order, which a real crystal may have lost at 300 K. Another order, even of nearly the same energy, can halve or double a heavy mass.", "Values are capped at 50 mₑ. A heavier mass is only rough, and the interpolation's noise can make it far too light.", "These masses can depend strongly on the U, and with the same U two codes differed by a quarter in one of our tests. Real carriers in such a crystal may hop as small polarons, which are left out.", "Coordinates of k are in the reciprocal axes of the conventional cell.", "The remaining notes are on the crystal's structure and ground state.", "The gap in r²SCAN+U may be too narrow, but a U on Mo or W can also open a gap in a crystal that is really a metal.", "The magnetic orders were compared without spin–orbit coupling, which is strong on W, and can change which is lowest.", "r²SCAN+U can choose the wrong magnetic order, or give one to a crystal that really has none."], "caution": "Some of these results are doubtful; see the notes after them.", "structure": {"cell": {"a": 5.52, "c": 15.954}, "sites": [["Sr", "3a", 0, 0, 0], ["W", "3b", 0, 0, 0.5], ["F", "18f", 0.0415, 0.3889, 0.2419]], "relaxed_in": "r²SCAN+U (U = 3 eV on W)", "starting_structure": "a guess, made by putting other elements into another crystal's structure, and relaxing or resizing it with learned potentials"}, "values": {"electron_mass_mₑ": 29, "electron_masses_by_direction_mₑ": {"in the ab plane": "over 50", "along c": 15}, "electron_density_of_states_mass_mₑ": 10, "effective_density_of_conduction_states_at_300_K_per_cm3": 8e+20, "conduction_bottom_at": "Γ", "distance_to_the_next_conduction_band_of_its_spin_eV": 1.95, "distance_to_the_conduction_bottom_of_the_other_spin_eV": 1.05, "hole_mass_mₑ": 17, "hole_masses_by_direction_mₑ": {"in the ab plane": 22, "along c": 12}, "hole_density_of_states_mass_mₑ": 12, "effective_density_of_valence_states_at_300_K_per_cm3": 1.1e+21, "valence_top_at": "zone-boundary point k = (0, 0, 1.5)", "distance_to_the_next_valence_band_of_its_spin_eV": 0.0, "distance_to_the_valence_top_of_the_other_spin_eV": "over 3"}, "ground_state": {"method": "r²SCAN+U", "program": "dft", "energy_above_hull_meV_per_atom": 0, "magnetic_order": "ferromagnetic", "kind_of_order_is_decided_in_this_method": false}, "notes_on_the_results": {"notes": ["Electrons, whose edge lies at Γ: 56 mₑ in the ab plane and 15.0 along c, with a harmonic mean of 29.3. Their density-of-states mass, that of one band with both spins which would hold as many carriers as all their valleys do, is 10.1 mₑ. At the edge's own wavevector, the next band of its spin lies 1.95 eV higher. Among the states within 0.1 eV of the edge, that vertical distance is no smaller. The other spin's edge lies about 1.05 eV higher.", "Holes, whose edge lies at the zone-boundary point k = (0, 0, 1.5): 22.1 mₑ in the ab plane and 11.9 along c, with a harmonic mean of 17.2. Their density-of-states mass, that of one band with both spins which would hold as many carriers as all their valleys do, is 12.3 mₑ. Two bands of one spin meet at the edge, to within 5 meV. The other spin's edge lies about 3.88 eV lower.", "The remaining notes are on the crystal's structure and ground state.", "The magnetic order is undecided, since the lowest states are too close to rank with confidence.", "The gap depends on the order: in r²SCAN+U and on the same k-points, another state, with opposed spins and no net moment, has a gap that is 0.13 eV wider."], "on_the_method": {"known_error": "We have no test on magnets or on bands as narrow as its electrons' and holes', whose masses depend strongly on the functional and the U, and whose real carriers often hop as small polarons."}}, "run_times": {"this_property": ["r²SCAN+U single point with band energies, 4 runs (8 atoms, 392 k-points, spin-polarised): from 10 s (bands at 74 k-points) to 23 s (bands at 320 k-points) on 16 vCPUs (AMD EPYC), summing to 62 s.", "BoltzTraP2, band interpolation and Boltzmann transport (8 atoms, 3 bands, 173 irreducible k-points): 4 s on 4 vCPUs (AMD EPYC).", "Together these used 17 vCPU-minutes."]}}